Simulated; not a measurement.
{"property": "XPS core-level shifts at a defect", "host": "bixbyite In₂O₃", "formula": "In2O3", "space_group": "Ia-3", "defect": "W on a site of In next to an interstitial O", "symbol": "W_In–O_i(+3)", "charge": 3, "series": ["Core-level shifts of W in bixbyite In₂O₃", "Core-level shifts of the host's atoms around a guest on a site of In next to an interstitial O in bixbyite In₂O₃"], "method": "Every value is calculated by DFT, and not measured, in the plane-wave PAW program VASP 6.6.1. The cell has 160 sites, on a lattice from r²SCAN in our DFT code, with one mean-value k-point, a cutoff of 410 eV and the PAW files In_d, O and W_sv. The start is the lowest state of this charge in an earlier search of many sites, shapes and spins, in r²SCAN and HSE06. Its relaxation is in the meta-GGA r²SCAN, as a closed shell. That state's bonds, charges and core levels are used to choose at most three atoms, within 5.5 Å of the defect. On that structure, r²SCAN, the screened hybrid HSE06 and the GGA PBEsol give each one's binding energy as the difference of two total energies (ΔSCF), without and with a whole core hole. Its electron leaves the cell, the valence electrons relax, and the atoms and the other core electrons are held. The hole has no spin, and there is no spin–orbit coupling. Such an energy holds a constant of the PAW file, so only its shift is given, from a reference in the same supercell. Our own code aligns each cell with the perfect one by its far atoms' core levels, and takes out the potential of a charged defect's images, as Kumagai and Oba's point charges (Phys. Rev. B 89, 195205) in the crystal's calculated static permittivity. Bader charges are from critic2, with the smooth valence density summed in the whole density's basins, so they can differ from all-electron ones. The warm-ups start from neutral atoms' density, which in a charged cell draws a harmless warning from VASP's mixer (BRMIX).", "definitions": "A positive shift is to a higher binding energy. It's that between two peaks of one sample, with one Fermi level, in the limit of few defects. A defect that moves the Fermi level also moves all the peaks together, which isn't counted. A charged defect's own potential is counted, with no screening by free carriers or by a nearby defect of the other sign. The initial-state part is from the Kohn–Sham core level in the ground state, and the screening part is the rest, which is negative where the electrons screen the hole better than at the reference. The final state is the one that an SCF with a closed shell reached, and there are no satellites, widths or intensities. Few atoms lie beside a dilute defect, so a shift doesn't show that its peak could be seen. A small v is a vacancy.", "lab_check": "This method missed its lab check, whose mark was a mean miss of 25%. On 36 shifts of a host's atom with one or two known bonds changed, r²SCAN's mean miss was 0.63 eV, or 56% of the measured shifts' mean size (59% in HSE06 and 52% in PBEsol). Of the 34 that were measured at 0.3 eV or more, it gave 33 the right sign and 1 almost no shift, but it gave the smaller shift of Si–H in silicon the wrong sign. All are lines of O, C, Si, Ge or As, so no metal's line was checked, and none was measured at a lone defect in a bulk crystal. They are of the same bond at a surface, at an interface or in a film, where its strain, screening and charge differ. Our shift was too large in 13 of the 14 where our defect was charged (mostly O–H), and too small in 15 of the 22 where it was neutral. On 6 shifts between two forms of a guest, mostly in heavily doped or implanted samples, r²SCAN's mean miss was 2.55 eV (89%), with every sign right. Most of that miss is from two shifts in SiO₂ between forms of opposite charge, which it made about 2.5 times too large.", "known_error": "In our tests in r²SCAN, a cell about twice as large moved 35 shifts at 16 charged defects by a mean 0.02 eV (1.5% of their mean size) and at most 0.08, and 12 shifts at 6 neutral ones by a mean 0.04 eV (6%) and at most 0.15, at a deep defect in silicon. A cutoff of 600 eV with harder PAW files for the light elements moved 20 shifts by a mean 0.01 eV (0.7%). Like atoms' core levels in the perfect cells differ by up to 0.04 eV, and mostly by under 0.01, so a shift of under 0.1 eV means little. Searching 61 defects again, with three times the random moves, found a lower state at 7 of their 183 stable charges (4%).", "lines": [{"line": "W 4f", "atom": "W2", "which": "the defect's own W", "neighbours_in_r²SCAN": "7 O at 1.87 to 2.06 Å", "Bader_charge_in_r²SCAN_e": 3.01, "against": "the line of W_In(+3) in the same crystal", "shift_eV": {"r²SCAN": 0.07, "HSE06": 0.06, "PBEsol": 0.08}, "agreement_between_methods": "The three methods agree that it's within 0.1 eV of zero. They span 0.02 eV.", "parts_in_r²SCAN_eV": {"initial_state": 0.11, "screening": -0.04}, "alignment_and_images_included_in_r²SCAN_eV": 0.04, "reference_sites_in_r²SCAN": [{"neighbours": "6 O at 1.88 to 2.11 Å", "Bader_charge_e": 3.01}]}, {"line": "O 1s", "atom": "O1", "which": "part of the defect itself, on no site of O's own or sharing one", "neighbours_in_r²SCAN": "1 O at 1.47 Å, 1 W at 2.02 Å and 1 In at 2.23 Å", "Bader_charge_in_r²SCAN_e": -0.61, "against": "the line of O in the perfect crystal", "note": "With the hole the lowest empty level lies only 0.17 eV in PBEsol above the highest filled one, at this k-point. So some charge may have fallen towards that hole, or another final state may lie close by, and this shift is less sure.", "shift_eV": {"r²SCAN": 3.9, "HSE06": 4.16, "PBEsol": 3.66}, "agreement_between_methods": "The three methods agree on the sign. They span 0.50 eV, or 13% of their mean size.", "parts_in_r²SCAN_eV": {"initial_state": 3.71, "screening": 0.19}, "alignment_and_images_included_in_r²SCAN_eV": 0.88, "reference_sites_in_r²SCAN": [{"neighbours": "4 In at 2.13 to 2.23 Å", "Bader_charge_e": -1.29}]}, {"line": "In 3d", "atom": "In17", "which": "the In whose bonds the defect changes most, or one of several such, which is on or near a site of its own, 3.4 Å from the nearest part of the defect", "neighbours_in_r²SCAN": "6 O at 2.08 to 2.39 Å", "Bader_charge_in_r²SCAN_e": 1.93, "against": "the line of In on the same kind of site in the perfect crystal", "shift_eV": {"r²SCAN": 1.27, "HSE06": 1.3, "PBEsol": 1.2}, "shift_from_the_mean_line_of_all_its_sites_eV": {"r²SCAN": 1.28, "HSE06": 1.32, "PBEsol": 1.22}, "agreement_between_methods": "The three methods agree on the sign. They span 0.10 eV, or 8% of their mean size.", "parts_in_r²SCAN_eV": {"initial_state": 1.3, "screening": -0.03}, "alignment_and_images_included_in_r²SCAN_eV": 0.82, "reference_sites_in_r²SCAN": [{"share": 0.25, "neighbours": "6 O at 2.18 Å", "Bader_charge_e": 1.94, "shift_from_the_mean_eV": -0.04}, {"is_this_atom's": true, "share": 0.75, "neighbours": "6 O at 2.13 to 2.23 Å", "Bader_charge_e": 1.93, "shift_from_the_mean_eV": 0.01}]}], "structure_in_r²SCAN": {"shape": "One O lies between the sites, with 1 O at 1.47 Å, 1 W at 2.02 Å and 1 In at 2.23 Å. One W lies on a 6-fold site of In, with 7 O at 1.87 to 2.06 Å. Those two atoms are 2.02 Å apart. Of the host's other atoms, these have drawn apart: In–O from 2.21 to 3.04 Å. The site of In that holds W is of kind 2 of 2, which has 6 O at 2.13 to 2.23 Å in the perfect crystal.", "largest_force_eV_per_Å": 0.04, "triplet_above_the_closed_shell_at_this_structure_and_k_point_eV": 2.3, "nearest_and_most_shifted_atoms": {"columns": "atom, x, y and z (Å from the defect's middle), Bader charge (e), and initial-state shift (eV; In 3d, O 1s and W 4f) from its own site in the perfect crystal, or for one of the defect's own atoms from its reference", "rows": ["O1 0.713 0.107 0.704 -0.61 +3.71", "W2 -0.713 -0.107 -0.704 +3.01 +0.11", "O3 -0.143 1.302 0.679 -0.66 +4.09", "O4 -1.588 -0.909 0.741 -1.16 +2.15", "O5 0.486 -1.508 -1.303 -1.19 +1.87", "O6 -1.960 -1.114 -1.829 -1.23 +1.89", "O7 -1.887 1.355 -1.281 -1.21 +1.80", "O8 0.646 1.051 -1.740 -1.24 +1.65", "In9 2.077 0.244 2.461 +1.95 +0.92", "O10 3.004 1.569 0.924 -1.27 +1.03", "O11 3.085 -1.224 1.352 -1.27 +0.86", "In12 1.595 2.608 -0.241 +1.94 +1.27", "O13 0.806 -1.226 3.308 -1.27 +0.90", "In14 2.265 -2.538 -0.206 +1.94 +1.09", "O15 0.739 1.548 3.604 -1.28 +1.11", "In16 -0.644 -2.609 -2.871 +1.95 +1.10", "In17 -2.897 -2.622 -0.232 +1.93 +1.30"]}, "references": {"W_In(+3)": "One W lies on a 6-fold site of In, with 6 O at 1.88 to 2.11 Å. The site of In that holds W is of kind 2 of 2, which has 6 O at 2.13 to 2.23 Å in the perfect crystal."}, "primitive_cell_Å": ["5.0785 5.0785 5.0785", "5.0785 -5.0785 -5.0785", "-5.0785 5.0785 -5.0785"], "supercell_matrix": [[-1, 1, 0], [-1, -1, -2], [-1, -2, -1]], "nearest_image_Å": 14.4}, "run_times": ["r²SCAN relaxation in VASP, with core levels and a triplet's single point, 2 runs (160 to 161 atoms): 1,675 to 1,832 s each on 16 vCPUs (AMD EPYC).", "r²SCAN relaxation of the perfect cell in VASP, with core levels and Bader charges (160 atoms): 545 s on 16 vCPUs (AMD EPYC).", "r²SCAN single point in VASP, and its Bader charges in critic2, 3 runs (160 to 161 atoms): 353 to 1,185 s each on 16 vCPUs (AMD EPYC).", "r²SCAN single points without a core hole and with each, in VASP, from a semilocal warm-up, 4 runs (160 to 161 atoms): 1,473 to 2,514 s each on 16 vCPUs (AMD EPYC).", "HSE06 single point without a core hole, in VASP, from a semilocal warm-up, 3 runs (160 to 161 atoms): 1,614 to 2,432 s each on 16 vCPUs (AMD EPYC, Intel Xeon).", "HSE06 single point with a core hole, in VASP, from a semilocal warm-up, 7 runs (160 to 161 atoms): 1,408 to 3,463 s each on 16 vCPUs (AMD EPYC, Intel Xeon).", "PBEsol single points without a core hole and with each, in VASP, from a semilocal warm-up, 4 runs (160 to 161 atoms): 446 to 1,126 s each on 16 vCPUs (AMD EPYC).", "PBEsol single point without a core hole, in VASP, from a semilocal warm-up (160 atoms): 215 s on 16 vCPUs (AMD EPYC)."]}